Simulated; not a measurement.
{"formula": "Mg3BiN", "space_group": "Pm-3m", "property": "point defect", "of": {"defect": "O on N's site"}, "method": {"name": "r²SCAN supercell at one k-point, searched from several starting structures in PBEsol, relaxed in VASP, given its energies by single points in our DFT code, corrected for its size, and set against HSE06's band edges", "program": "VASP 6.6.1 for the supercells' structures, with our DFT code for their energies, our DFT code for the band edges and the permittivity, and pydefect 0.10.1 for the correction", "known_error": "Twenty donors' levels were 0.15 eV from measured ones on average, but the seven deeper than 0.1 eV were 0.4 off and the worst 1.4; formation energies were 0.5 eV off for Schottky and Frenkel pairs, nearly all in halides, and a like calculation of neutral oxygen vacancies was 0.8 eV off. All those tests but the oxygen vacancies' had VASP's energies for the supercells, and not our DFT code's. The cells weren't relaxed again in our DFT code, which would usually change the energies only slightly."}, "notes": ["Charges from +1 to −1 were calculated, in a supercell of 50 atoms whose images lie 9.8 Å apart. There, at one mean-value k-point, away from Γ, VASP relaxed nine defect structures with PBEsol, and then, with r²SCAN, the best at each charge that the defect held. A relaxation stops, often at its first step in the second functional, once it is predicted to gain under 4 meV more in the first or 8 meV in the second, and that gain is counted. One that runs out of steps may have up to 50 meV left. The size correction (after Kumagai and Oba) uses a static permittivity of 27.", "Only the nearest neighbours are listed, so longer bonds may be left out.", "The remaining notes are on the crystal's structure and ground state.", "Without spin–orbit coupling, the gap in r²SCAN of a compound of Pb, Bi or Po can be far wider than the real one, as it is in PbTe and Bi₂Te₃.", "With spin–orbit coupling a gap in r²SCAN is usually too narrow, so it needn't be nearer the real one than the gap without."], "caution": "Some of these results are doubtful; see the notes after them.", "structure": {"cell": {"a": 4.396}, "sites": [["Mg", "3c", 0, 0.5, 0.5], ["Bi", "1a", 0, 0, 0], ["N", "1b", 0.5, 0.5, 0.5]], "relaxed_in": "r²SCAN", "starting_structure": "a calculated one from the Open Quantum Materials Database"}, "values": {"host_band_gap_eV": 1.26, "stable_charges": [1, 0], "further_charges_may_be_stable": true, "transition_levels": [{"charges": "+1/0", "above_valence_band_eV": 1.26, "below_conduction_band_eV": 0.0, "kind": "shallow donor"}], "formation_energy_with_fermi_level_at_valence_band_top_eV": {"+1": -0.02, "0": 1.24}, "formation_energy_with_fermi_level_in_mid_gap_eV": 0.61, "growth_for_these_energies": {"favours_the_defect": "most", "chemical_potentials_from_elements_at_0_K_eV": {"O": -5.95, "N": -2.37}, "in_equilibrium_with": ["elemental Mg", "solid Mg₃Bi₂ from the Materials Project", "solid MgO from the Materials Project"]}}, "ground_state": {"method": "r²SCAN", "program": "our DFT code", "energy_above_hull_meV_per_atom": 0, "magnetic_order": "none"}, "notes_on_the_results": {"notes": ["Aligned by the mean electrostatic potential, HSE06's valence-band top lies 0.27 eV below r²SCAN's, and its conduction-band bottom 0.08 eV below r²SCAN's, whose gap is 1.07 eV with the supercell's settings. These values leave out spin–orbit coupling, which narrows the ground state's gap by 0.41 eV. Unless it is said below, a deep level stays put while those edges move, so its depth changes by that edge's shift.", "The formation energies and levels are from single points in our DFT code with r²SCAN, at the same k-point, on the structures that VASP relaxed: the perfect cell's and the defect's at a charge of +1. The elements' energies are our DFT code's too, as the chemical potentials are. The structures, the spins, the orbitals that decide which states count and the band masses are VASP's. So are r²SCAN's own gap and band edges above.", "The level (+1/0) is shallow: no deeper state of its electron was found by a search that began in PBEsol, and a hydrogen-like model with a calculated band mass of 0.23 free-electron masses binds it by under 0.01 eV.", "At a charge of +1, it has 6 Mg at 2.22 to 2.28 Å, where N had 6 Mg at 2.20 Å.", "At a charge of −1 the extra electrons spread widely from each of the search's usual starting structures that settled in PBEsol, whose conduction band lies too low. So three distorted starting structures were relaxed again at a k-point where that band lies 0.35 eV higher. None gave a settled structure with those electrons localised in the gap. A DX centre isn't ruled out.", "N₂ and O₂ are taken as no richer than at 1000 K and 1 bar, and all else is at 0 K. With the Fermi level less than 0.02 eV above the valence-band top its energy is below zero, so it would form until it had pushed the Fermi level back."]}, "run_times": {"this_property": ["Our DFT code, r²SCAN single point, 3 runs: from 5 s (5 atoms, 108 k-points) to 34 s (50 atoms, 1 k-point, charged cell) on 4 vCPUs, summing to 54 s.", "Our DFT code, HSE06 single point with band energies (5 atoms, 256 k-points, bands at 3 k-points): 24 s on 16 vCPUs (Intel Xeon).", "Our DFT code, r²SCAN single point with band energies (5 atoms, 256 k-points, bands at 4 k-points): 8 s on 4 vCPUs (Intel Xeon).", "Our DFT code, r²SCAN DFPT Γ-point phonons, permittivity and Born charges with their ground state (5 atoms, 256 k-points, 2,048-point k-mesh for the density and further k-points of its own for the field's response): 2.0 min on 4 vCPUs (Intel Xeon).", "pydefect, finite-size charge corrections, 8 runs: 2 s each on 4 vCPUs (Intel Xeon), summing to 16 s.", "Its runs, timed or not, include those on the perfect crystal, and any on an element, but not those behind its hull of competing phases."]}}